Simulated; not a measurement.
{"formula": "SrSn2Cl6·5H2O", "space_group": "C2/c", "property": "point defect", "of": {"defect": "Er on Sn's site"}, "method": {"name": "r²SCAN+rVV10 supercell at one k-point, searched from several starting structures in PBEsol, corrected for its size, and set against HSE06's band edges, with the 4f electrons of Er held in the core, as many as Er³⁺ has", "program": "VASP 6.6.1, with our DFT code for the band edges and the permittivity, and pydefect 0.10.1 for the correction", "known_error": "This sort of defect wasn't checked systematically, but donors' levels deeper than 0.1 eV were 0.4 eV from measured ones on average, and anion vacancies' 0.6 eV; any level at which the 4f shell of Er gains or loses an electron is missing, and so is any charge that needs one; formation energies were 0.5 eV off for Schottky and Frenkel pairs, nearly all in halides, and a like calculation of neutral oxygen vacancies was 0.8 eV off."}, "notes": ["Charges from +1 to −1 were calculated, in a supercell of 96 atoms whose images lie 10.6 Å apart. There, at one mean-value k-point, away from Γ, VASP relaxed twelve defect structures with PBEsol, and then, with r²SCAN+rVV10, the best at each charge that the defect held. A relaxation stops, often at its first step in the second functional, once it is predicted to gain under 4 meV more in the first or 8 meV in the second, and that gain is counted. One that runs out of steps may have up to 50 meV left. The size correction (after Kumagai and Oba) uses a static permittivity of 9.8 to 15.2 by axis.", "This Er has its usual valence at a charge of +1, so at −1 the last electrons may be trapped on the host's atoms beside it. Only the nearest neighbours are listed, so longer bonds may be left out. HSE06 often makes so wide a gap too narrow, by a few tenths of an eV or, in the widest, by over 2 eV, so levels may lie further from one edge or both than is given, and one just inside the true gap may be missed. The edges' error also passes into the formation energies of charged states, and of those with a shallow or localised carrier.", "The remaining notes are on the crystal's structure and ground state.", "The gap in r²SCAN+rVV10 is typically 20 to 30% too narrow, by our tests."], "caution": "Some of these results are doubtful; see the notes after them.", "values": {"host_band_gap_eV": 4.82, "stable_charges": [1, -1], "transition_levels": [{"charges": "+1/-1", "above_valence_band_eV": 3.25, "below_conduction_band_eV": 1.58}], "formation_energy_with_fermi_level_at_valence_band_top_eV": {"+1": -0.48, "0": 3.09, "-1": 6.01}, "formation_energy_with_fermi_level_in_mid_gap_eV": 1.93, "growth_for_these_energies": {"chemical_potentials_from_elements_at_0_K_eV": {"Er": -7.41, "Sn": -0.82}, "in_equilibrium_with": ["solid SnCl₂ from the Materials Project", "solid SnCl₂·2H₂O from the Materials Project", "solid SnO₂ from the Materials Project", "solid ErCl₃·6H₂O (structure by analogy)", "solid SnCl₄·5H₂O from the Materials Project"]}, "capture_of_a_carrier": {"charge_before": -1, "captures": "hole", "zero_phonon_line_eV": 2.93, "relaxation_energy_eV": 0.8, "mean_phonon_energy_meV": 44, "huang_rhys_factor": null, "classical_barrier_to_nonradiative_capture_eV": 1.43, "emission_peak_if_radiative_eV": 2.13, "emission_width_at_300_K_eV": 0.53}}, "structure": {"cell": {"a": 14.737, "b": 11.898, "c": 8.95, "beta": 115.77}, "sites": [["Sr", "4e", 0, 0.0076, 0.25], ["Sn", "8f", 0.1331, 0.3954, 0.9806], ["O", "4e", 0, 0.218, 0.25], ["O", "8f", 0.0757, 0.0911, 0.5627], ["O", "8f", 0.1822, 0.0737, 0.3152], ["H", "8f", 0.0573, 0.2673, 0.2741], ["H", "8f", 0.0567, 0.1702, 0.5439], ["H", "8f", 0.1489, 0.0936, 0.6241], ["H", "8f", 0.1861, 0.117, 0.2259], ["H", "8f", 0.2226, 0.1152, 0.4157], ["Cl", "8f", 0.0576, 0.3668, 0.5935], ["Cl", "8f", 0.1416, 0.1739, 0.9634], ["Cl", "8f", 0.1909, 0.3592, 0.3004]], "relaxed_in": "r²SCAN+rVV10", "starting_structure": "a calculated one from the Materials Project"}, "ground_state": {"method": "r²SCAN+rVV10", "program": "our DFT code", "energy_above_hull_meV_per_atom": 2, "magnetic_order": "none"}, "notes_on_the_results": {"notes": ["Aligned by the mean electrostatic potential, HSE06's valence-band top lies 0.34 eV below r²SCAN+rVV10's, and its conduction-band bottom 0.26 eV above r²SCAN+rVV10's, whose gap is 4.22 eV with the supercell's settings. These values leave out spin–orbit coupling, which narrows the ground state's gap by 0.09 eV. Unless it is said below, a deep level stays put while those edges move, so its depth changes by that edge's shift.", "The level (+1/−1) takes more than one electron at once (negative U), and there the charge 0 lies 0.32 eV higher.", "At a charge of +1, it has 1 O at 2.59 Å, 7 Cl at 2.64 to 3.01 Å and 1 H at 2.93 Å, where Sn had 4 Cl at 2.61 to 3.16 Å, and lies 0.5 Å off the site. At a charge of −1, it has 6 Cl at 2.57 to 2.71 Å, where Sn had 4 Cl at 2.61 to 3.16 Å, and lies 0.4 Å off the site, and 2 Sn atoms have moved 1.1 Å off their sites.", "By these energies the crystal can't form from Cl₂, H₂ and O₂ at 1000 K and 1 bar (−1.20 eV for Cl, −0.71 eV for H and −1.10 eV for O), so, of the growths that its competing phases allow, the one that needs the least of those gases is taken, whether or not it is the best. These energies put the crystal 2 meV per atom above its competing phases of other formulas, which is within the functional's error, so it is taken as level with them, which narrows the chemical potentials' range or fixes them.", "At a charge of −1 the defect can capture a hole from the valence-band top, which frees 2.93 eV. The atoms then move, by 8.0 amu^½ Å in mass-weighted distance, and give 0.80 eV to phonons, so the emission peaks at 2.13 eV. Of that relaxation, 0.25 eV is the correction for the cell's size, mostly for the ions' polarisation beyond it. The motion and its forces are only those within the cell. By the forces that set off that motion, the phonons' mean energy is 44 meV, and so the Huang–Rhys factor is 18. That makes the band 0.44 eV wide at half its height in the cold, and 0.53 eV at 300 K. The two states' parabolas cross 1.4 eV up, which is the classical barrier to capture without light. Any error in HSE06's gap passes into these energies. This capture is at the level (0/−1), 2.93 eV above the valence-band top and 1.90 eV below the conduction-band bottom. That isn't among the levels above, since the state at a charge of 0 misses being stable by 0.32 eV where it comes nearest. In that state, with one unpaired electron and 77% of the atoms' spin on two Sn, it has 6 Cl at 2.57 to 2.73 Å, where Sn had 4 Cl at 2.61 to 3.16 Å, and lies 0.4 Å off the site, and one Sn atom has moved 1.0 Å off its site. Stiff modes rule the phonons' mean energy, and far softer ones the atoms' motion, so that Huang–Rhys factor can't be trusted. This isn't the light of a transition within Er's own d or f shells, which wasn't calculated. The hole is taken from its band's edge, though by this method it first traps itself in this crystal, by 1.07 eV, which would lower the zero-phonon line by as much. In our tests in GaN, this method's emission peaks were 0.15 to 0.9 eV too low.", "At a charge of −1 at least one starting structure didn't settle, or rearranged the whole cell, and is left out. The 4f electrons of Er are held in the core, so any band edge, level or trapping that they would bring is left out.", "With the Fermi level less than 0.48 eV above the valence-band top its energy is below zero, so it would form until it had pushed the Fermi level back."]}, "run_times": {"this_property": ["Our DFT code, r²SCAN single point, 2 runs (48 atoms): 11 s (18 k-points) and 36 s (75 k-points) on 16 vCPUs.", "Our DFT code, r²SCAN single point with band energies, 3 runs (48 atoms, 18 k-points): from 26 s (bands at 45 k-points) to 37 s (bands at 75 k-points) on 16 vCPUs (AMD EPYC), summing to 93 s.", "Our DFT code, HSE06 single point with band energies (48 atoms, 12 k-points, bands at 4 k-points): 3.1 min on 32 vCPUs (AMD EPYC).", "Our DFT code, r²SCAN single point with band energies (48 atoms, 36 k-points, bands at 4 k-points): 13 s on 16 vCPUs (AMD EPYC).", "Our DFT code, r²SCAN DFPT Γ-point phonons, permittivity and Born charges with their ground state (48 atoms, 18 k-points, further k-points of its own for the field's response): 2.3 min on 16 vCPUs (AMD EPYC).", "pydefect, finite-size charge corrections, 15 runs: 2 to 3 s each on 4 vCPUs, summing to 35 s.", "Its runs, timed or not, include those on the perfect crystal, and any on an element, but not those behind its hull of competing phases."]}}